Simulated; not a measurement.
{"material": "amorphous Zr₈₃Hf₉Ti₈ oxide", "family": "amorphous high-κ oxides", "design": {"base": "Zr", "second": "Ti", "second_percent": 8, "third": "Hf", "third_percent": 9, "fourth": null, "fourth_percent": 0, "nitrogen": 0}, "nominal_atomic_percent": {"Hf": 3.0, "O": 66.67, "Ti": 2.67, "Zr": 27.67}, "method": "One cell of this glass, which learned potentials quenched from the melt and DFT then relaxed. One cell's values scatter about the glass's. Springs kept the hot anions from pairing. So fast a quench leaves more disorder than a real glass has, and the composition may really crystallise or unmix. VASP then calculated the cells in r²SCAN+rVV10 at one k-point, without spin. A cell counts as relaxed if no force is over 0.15 eV/Å. A learned potential proposes how the ions follow a strain or a field, and directions in which it slides are pinned. That can leave one cell's modulus a fifth too high. The moduli are Voigt's averages, an upper bound. Neighbours are counted within 1.32 times the cation's usual distance to its three nearest anions, and their means are over the cations. The mean bond length averages each kind of bond's median. The formation energy is from the elements' crystals and molecules, whose runs had their own cutoff and k-meshes, with no correction. The electrons' responses are plain r²SCAN's. The spectrum is of independent electrons on a finer mesh, with the empty bands raised by HSE06's shift. Tauc's line is fitted where α is 30,000 to 200,000 per cm, and no gap is given where it ends well below the cells' lowest transitions. The index is at 633 nm, from ε∞ in a finite field, with that spectrum's dispersion.", "check_against_measurements": {"summary": "Against measurements on dense films and bulk glasses of oxides and oxynitrides, this method's mean error, and its root-mean-square error in a change, were: density 1% low and 5% (45 cases); Young's modulus 18% low and 21% (29 cases); index 1% high and 3% (34 cases); dielectric constant κ 3% low and 37% (76 cases); Tauc gap 13% low and 23% (31 cases, and 1 with no value). Over amorphous materials of all sorts, they were 1% high and 2% for 50 bond lengths, and 1% high and 13% for 53 coordination numbers. No formation energy or thermal conductivity was compared.", "properties": {"density": {"bar": "met", "least_change_taken_as_resolved": "12%"}, "Young's modulus": {"bar": "missed, with an error in a change of 21% (23% among films), against a bar of 11% and 64% for predicting no change", "least_change_taken_as_resolved": "26%"}, "refractive index": {"bar": "missed, with an error in a change of 4.1% among films, against a bar of 3.5% and 19% for predicting no change", "least_change_taken_as_resolved": "7%"}, "dielectric constant κ": {"bar": "missed, with an error in a change of 37% (45% among films), against a bar of 15% and 90% for predicting no change", "least_change_taken_as_resolved": "57%"}, "Tauc gap": {"bar": "missed, with an error in a change of 23%, against a bar of 9% and 39% for predicting no change", "least_change_taken_as_resolved": "26%"}, "mean bond length": {"bar": "missed, with an error in a change of 2.7% among films, against a bar of 2% and 22% for predicting no change", "least_change_taken_as_resolved": "4%"}, "mean coordination number": {"bar": "missed, with an error in a change of 13% (15% among films), against a bar of 10% and 69% for predicting no change", "least_change_taken_as_resolved": "17%"}}}, "known_limit": "In the comparison with measurements, five of nine films with much La or Zr had a calculated κ of 1.6 to 1.8 times the measured one, though two of LaLuO₃ had a third too little. So a rise in κ that comes from adding either may not be real.", "atoms_in_the_cell": {"Hf": 3, "O": 68, "Ti": 3, "Zr": 28}, "density_g_per_cm3": 5.704, "youngs_modulus_gpa": 112.109, "mean_coordination": 6.382, "mean_bond_length_angstrom": 2.113, "formation_energy_ev_per_atom": -3.621, "static_dielectric_constant": 25.995, "refractive_index": 2.2, "tauc_gap_ev": 4.598, "bulk_modulus_gpa": 106.892, "shear_modulus_gpa": 42.299, "electronic_dielectric_constant": 4.664, "hse06_gap_between_levels_at_gamma_ev": 4.639, "failures": [], "structure_from_the_learned_potential": {"cubic_cell_side_angstrom": 10.794, "positions_angstrom": {"Hf": [[10.311, 4.665, 8.933], [6.397, 4.413, 1.791], [8.417, 10.259, 8.158]], "O": [[9.845, 2.916, 4.95], [3.46, 1.922, 8.057], [5.918, 2.728, 5.607], [8.148, 3.928, 2.911], [8.531, 1.439, 7.744], [0.55, 3.888, 1.891], [3.882, 8.852, 10.72], [5.837, 3.801, 9.079], [9.165, 3.418, 10.044], [9.793, 7.694, 5.999], [1.546, 2.407, 5.82], [0.97, 1.363, 8.157], [3.96, 7.136, 7.499], [3.368, 4.511, 6.768], [10.765, 0.401, 5.012], [1.048, 3.476, 9.757], [3.573, 0.127, 2.044], [3.059, 3.593, 3.813], [6.384, 10.714, 0.974], [5.978, 10.376, 3.497], [9.018, 10.708, 10.038], [7.948, 3.889, 7.277], [0.378, 10.656, 1.165], [6.143, 7.972, 0.471], [6.948, 7.632, 6.149], [4.927, 5.363, 0.89], [6.322, 6.645, 8.674], [6.07, 1.215, 9.398], [3.281, 2.982, 0.752], [8.628, 8.395, 0.906], [6.894, 9.078, 8.984], [0.229, 5.788, 10.509], [1.101, 5.072, 5.265], [6.798, 10.381, 6.699], [10.07, 10.191, 7.139], [2.801, 8.49, 2.214], [7.168, 2.82, 0.652], [3.889, 6.189, 4.848], [9.82, 8.257, 9.45], [1.45, 9.566, 9.619], [5.109, 7.964, 2.838], [10.662, 3.506, 7.388], [1.211, 5.657, 8.051], [4.397, 9.941, 8.215], [5.933, 5.037, 3.741], [10.539, 6.198, 2.9], [1.473, 1.67, 3.251], [8.841, 6.06, 8.74], [7.511, 7.558, 3.472], [1.889, 10.038, 3.972], [8.484, 10.407, 2.512], [7.661, 1.494, 4.276], [5.821, 5.306, 6.45], [1.389, 8.059, 7.298], [9.399, 1.867, 1.988], [3.956, 0.845, 4.626], [5.525, 2.549, 2.605], [2.349, 6.028, 1.964], [3.505, 0.522, 10.263], [0.771, 8.184, 0.84], [1.567, 7.577, 4.579], [3.351, 4.217, 9.316], [2.773, 6.565, 10.244], [8.396, 5.479, 5.17], [10.329, 8.903, 3.629], [7.869, 5.514, 0.722], [2.108, 10.444, 6.413], [4.731, 8.798, 5.383]], "Ti": [[2.102, 0.826, 4.958], [9.965, 9.416, 0.097], [1.177, 7.299, 2.588]], "Zr": [[4.69, 5.406, 8.247], [7.345, 1.35, 2.17], [7.512, 2.706, 9.069], [3.893, 9.562, 3.643], [5.41, 10.063, 10.128], [4.517, 4.194, 5.061], [7.73, 5.936, 7.066], [2.476, 0.009, 8.36], [1.919, 3.346, 7.826], [2.264, 9.891, 0.756], [1.079, 7.436, 9.327], [5.751, 6.987, 4.593], [6.977, 8.988, 2.123], [4.354, 2.409, 9.769], [2.227, 6.462, 6.187], [4.074, 7.169, 1.066], [7.825, 7.121, 10.261], [10.37, 1.562, 6.706], [0.471, 9.118, 5.657], [6.062, 0.689, 5.22], [2.013, 4.72, 0.246], [5.497, 8.535, 7.341], [0.847, 3.622, 4.052], [3.531, 2.092, 2.488], [9.443, 3.767, 1.294], [7.911, 3.491, 5.002], [9.324, 7.109, 4.205], [10.386, 0.199, 2.985]]}}, "structure_relaxed_by_dft": {"cubic_cell_side_angstrom": 10.795, "positions_angstrom": {"Hf": [[10.312, 4.665, 8.933], [6.388, 4.403, 1.786], [8.415, 10.249, 8.161]], "O": [[9.853, 2.922, 4.947], [3.462, 1.926, 8.061], [5.915, 2.722, 5.589], [8.125, 3.886, 2.902], [8.53, 1.431, 7.768], [0.558, 3.901, 1.888], [3.887, 8.861, 10.726], [5.83, 3.796, 9.058], [9.161, 3.433, 10.06], [9.812, 7.681, 6.017], [1.552, 2.409, 5.819], [0.972, 1.357, 8.149], [3.97, 7.14, 7.488], [3.371, 4.519, 6.774], [10.769, 0.41, 5.021], [1.035, 3.473, 9.751], [3.585, 0.128, 2.043], [3.053, 3.599, 3.824], [6.401, 10.719, 0.968], [5.978, 10.388, 3.492], [9.003, 10.715, 10.051], [7.962, 3.882, 7.27], [0.375, 10.63, 1.18], [6.14, 7.955, 0.485], [6.948, 7.622, 6.155], [4.92, 5.35, 0.864], [6.331, 6.632, 8.681], [6.062, 1.21, 9.399], [3.274, 2.972, 0.759], [8.62, 8.39, 0.907], [6.898, 9.072, 8.999], [0.241, 5.791, 10.496], [1.09, 5.087, 5.271], [6.815, 10.362, 6.705], [10.065, 10.19, 7.14], [2.794, 8.492, 2.215], [7.136, 2.816, 0.631], [3.892, 6.194, 4.848], [9.817, 8.273, 9.457], [1.466, 9.565, 9.617], [5.106, 7.971, 2.84], [10.657, 3.503, 7.387], [1.21, 5.655, 8.045], [4.407, 9.951, 8.214], [5.926, 5.044, 3.727], [10.544, 6.202, 2.897], [1.474, 1.673, 3.251], [8.846, 6.064, 8.751], [7.52, 7.583, 3.487], [1.873, 10.051, 3.96], [8.488, 10.408, 2.505], [7.671, 1.478, 4.289], [5.818, 5.298, 6.452], [1.402, 8.071, 7.303], [9.409, 1.871, 1.984], [3.953, 0.852, 4.62], [5.52, 2.551, 2.603], [2.356, 6.033, 1.949], [3.498, 0.524, 10.268], [0.777, 8.167, 0.832], [1.577, 7.589, 4.573], [3.341, 4.215, 9.325], [2.791, 6.568, 10.229], [8.373, 5.486, 5.155], [10.316, 8.917, 3.649], [7.868, 5.505, 0.736], [2.114, 10.449, 6.408], [4.742, 8.815, 5.384]], "Ti": [[2.102, 0.823, 4.96], [9.948, 9.425, 0.103], [1.185, 7.297, 2.57]], "Zr": [[4.682, 5.416, 8.268], [7.352, 1.353, 2.177], [7.506, 2.695, 9.092], [3.886, 9.562, 3.642], [5.415, 10.082, 10.134], [4.524, 4.2, 5.071], [7.724, 5.918, 7.077], [2.496, 0.015, 8.356], [1.911, 3.355, 7.814], [2.264, 9.898, 0.754], [1.096, 7.436, 9.321], [5.762, 6.992, 4.586], [6.976, 8.997, 2.125], [4.349, 2.423, 9.777], [2.233, 6.472, 6.182], [4.091, 7.176, 1.052], [7.825, 7.115, 10.264], [10.367, 1.561, 6.718], [0.468, 9.126, 5.667], [6.065, 0.678, 5.225], [2.021, 4.706, 0.248], [5.508, 8.537, 7.341], [0.852, 3.629, 4.053], [3.527, 2.089, 2.504], [9.446, 3.785, 1.295], [7.918, 3.49, 4.999], [9.334, 7.116, 4.215], [10.384, 0.212, 2.998]]}}, "run_times": ["melt and quench on the learned potential PET-MAD-S 1.6 (with VASP's single points, to correct its pressure), 6 runs (99 to 102 atoms): 4,403 to 8,741 s each on 4 vCPUs (AMD EPYC, Intel Xeon).", "r²SCAN+rVV10 relaxation in VASP, 6 runs (99 to 102 atoms): 302 to 1,382 s each on 16 vCPUs (AMD EPYC).", "r²SCAN response to a field in VASP, 4 runs (99 to 102 atoms): 1,011 to 1,530 s each on 16 vCPUs (AMD EPYC, Intel Xeon).", "r²SCAN+rVV10 force constants in VASP, 4 runs (99 to 102 atoms): 787 to 1,188 s each on 16 vCPUs (AMD EPYC, Intel Xeon).", "r²SCAN+rVV10 elastic constants in VASP, 6 runs (99 to 102 atoms): 962 to 1,550 s each on 16 vCPUs (AMD EPYC, Intel Xeon).", "HSE06 levels in VASP, 4 runs (99 to 102 atoms): 221 to 386 s each on 16 vCPUs (AMD EPYC, Intel Xeon).", "r²SCAN optical spectrum in VASP, 4 runs (99 to 102 atoms): 614 to 1,174 s each on 16 vCPUs (AMD EPYC)."]}